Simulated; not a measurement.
{"material": "amorphous Ga₀.₆Al₀.₄O₁.₀₉N₀.₂₇ on Si", "family": "amorphous insulators on silicon, germanium and other cubic channels", "design": {"channel": "Si", "host": "Ga", "guest": "Al", "share": 0.4, "nitrogen": 0.2}, "what": "one cell of amorphous Ga₀.₆Al₀.₄O₁.₀₉N₀.₂₇", "formula": "Al22Ga33N15O60", "method": "Quenched from the melt with the learned potential PET-MAD, which also gave the vibrations, and relaxed with its cell in r²SCAN (our DFT code). The gap with vibrations is from one snapshot, so its difference from the gap at rest is noisy. A gap is at Γ. It passes over one filled level for every 20 anions, and up to as many empty ones that are spread over fewer than ten atoms. The optical permittivity is from r²SCAN in VASP.", "check_against_measurements": {"summary": "This method failed its check, against internal photoemission from one group on 12 channels and photoemission from seven groups on silicon. Between channels, a change in the insulator's conduction edge over the channel's valence edge was 0.68 eV off (root mean square), where 0.5 was allowed and predicting no change gives 0.70. A change of insulator was 0.69 eV off for electrons, against 0.64, and 0.87 for holes, against 0.92. Without silica, both were about twice as far off as predicting no change. Against internal photoemission, the conduction edges of insulators other than silica lay 0.5 eV too low on silicon, on average, and 0.5 eV too high on germanium. Barriers for holes were 0.7 eV too high on average, and Al₂O₃'s and HfO₂'s on silicon 0.9 to 2.3 eV too high. Nine of the alloy channels weren't compared, SiGe among them. The channel's gap, which the barrier for electrons subtracts, is unchecked, as are the density, the permittivity and the bonds.", "properties": {}}, "caveats": ["By our own rule, a cell is partly crystallised if its cations' strongest Bragg peak is over half a perfect crystal's. Glassy ones have 0.15 to 0.4 of it, and some lie between.", "The hybrid's gaps of these glasses can miss those of real films by about 2 eV either way. Silica's is 9.9 eV against a measured 8.9 (Afanas'ev and Stesmans, 2000)."], "quench_ps": 14.4, "partly_crystallised": false, "density_g_cm3": 4.351, "optical_permittivity_zz": 3.506, "gap_ev": {"r2scan": 2.521, "hse06": 3.463, "dielectric_dependent_pbe0": 4.506, "dielectric_dependent_pbe0_with_vibrations": 4.375}, "cations": {"Al": {"anions_around": 4.409, "median_bond_angstrom": 1.811}, "Ga": {"anions_around": 4.182, "median_bond_angstrom": 1.908}}, "largest_force_left_ev_angstrom": 0.025, "structure_from_learned_potential": {"lattice_angstrom": [[11.595, 0.0, 0.0], [0.0, 11.595, 0.0], [0.0, 0.0, 11.595]], "sites_fractional": [["O", 0.891, 0.0983, 0.1085], ["Al", 0.3936, 0.0702, 0.1353], ["Al", 0.5751, 0.7541, 0.4219], ["Ga", 0.9191, 0.9504, 0.1609], ["N", 0.2251, 0.2385, 0.5435], ["O", 0.9152, 0.4348, 0.7986], ["O", 0.1833, 0.7977, 0.2597], ["O", 0.8099, 0.7733, 0.5006], ["Ga", 0.4861, 0.0762, 0.8441], ["O", 0.1298, 0.4019, 0.355], ["Ga", 0.778, 0.0847, 0.9935], ["O", 0.5738, 0.2141, 0.8521], ["O", 0.1448, 0.2633, 0.9131], ["Ga", 0.2189, 0.0018, 0.8166], ["N", 0.2718, 0.8518, 0.7651], ["N", 0.1969, 0.9532, 0.4345], ["O", 0.0982, 0.244, 0.1496], ["Ga", 0.7383, 0.666, 0.7264], ["Al", 0.4743, 0.3259, 0.2809], ["O", 0.0366, 0.7612, 0.6007], ["O", 0.6082, 0.8761, 0.5201], ["O", 0.3376, 0.3681, 0.3241], ["Ga", 0.2502, 0.9033, 0.5921], ["O", 0.8403, 0.5836, 0.6496], ["O", 0.5117, 0.5442, 0.9827], ["Al", 0.284, 0.4474, 0.7116], ["N", 0.9213, 0.3704, 0.0653], ["O", 0.5534, 0.4495, 0.675], ["Al", 0.0201, 0.0554, 0.6175], ["Ga", 0.716, 0.733, 0.1648], ["Al", 0.0876, 0.8939, 0.3373], ["Ga", 0.3969, 0.6387, 0.5606], ["O", 0.7388, 0.3193, 0.7144], ["O", 0.4533, 0.1876, 0.2167], ["Ga", 0.8639, 0.3852, 0.4121], ["O", 0.5108, 0.9765, 0.1877], ["Al", 0.1801, 0.1153, 0.4432], ["Ga", 0.9036, 0.5264, 0.1332], ["N", 0.0929, 0.028, 0.908], ["Al", 0.1868, 0.5581, 0.0588], ["O", 0.7461, 0.4328, 0.5099], ["O", 0.9504, 0.3751, 0.5515], ["Ga", 0.0961, 0.7512, 0.1246], ["Al", 0.2047, 0.3196, 0.2465], ["Ga", 0.4992, 0.5556, 0.7938], ["O", 0.6873, 0.3938, 0.9567], ["O", 0.1009, 0.4831, 0.9525], ["Ga", 0.8472, 0.2492, 0.1553], ["O", 0.2315, 0.4045, 0.109], ["Al", 0.8041, 0.843, 0.3581], ["O", 0.7836, 0.8822, 0.2065], ["O", 0.4727, 0.6911, 0.7074], ["O", 0.4092, 0.3142, 0.9795], ["Ga", 0.0569, 0.5376, 0.317], ["O", 0.8561, 0.1994, 0.8955], ["Al", 0.8355, 0.4317, 0.6492], ["Ga", 0.293, 0.8244, 0.3781], ["Ga", 0.8405, 0.3573, 0.9194], ["Ga", 0.0753, 0.2893, 0.6165], ["Ga", 0.1578, 0.6411, 0.5784], ["O", 0.185, 0.7007, 0.991], ["Ga", 0.5951, 0.4776, 0.5061], ["O", 0.7222, 0.0458, 0.702], ["O", 0.4508, 0.8464, 0.3779], ["O", 0.9624, 0.8089, 0.3556], ["O", 0.0475, 0.6057, 0.4584], ["O", 0.1306, 0.6119, 0.7455], ["O", 0.7661, 0.1926, 0.5239], ["O", 0.5648, 0.3369, 0.407], ["Al", 0.0588, 0.4894, 0.808], ["Ga", 0.4966, 0.978, 0.4675], ["O", 0.6551, 0.5987, 0.839], ["N", 0.2814, 0.5137, 0.5665], ["O", 0.5805, 0.0971, 0.3915], ["O", 0.6663, 0.966, 0.9672], ["Al", 0.3591, 0.1788, 0.6376], ["O", 0.688, 0.74, 0.3234], ["O", 0.5437, 0.937, 0.7855], ["O", 0.3814, 0.0314, 0.5621], ["O", 0.1572, 0.0181, 0.6578], ["N", 0.9877, 0.8462, 0.0701], ["N", 0.9789, 0.1832, 0.7006], ["N", 0.2792, 0.7489, 0.5273], ["O", 0.5154, 0.396, 0.1534], ["O", 0.0353, 0.0124, 0.2578], ["Ga", 0.7555, 0.9156, 0.5826], ["O", 0.0204, 0.8021, 0.835], ["Ga", 0.2576, 0.3869, 0.4644], ["N", 0.527, 0.6148, 0.4718], ["Ga", 0.8117, 0.1763, 0.6907], ["Al", 0.7127, 0.9396, 0.8187], ["O", 0.4542, 0.0525, 0.9973], ["O", 0.8553, 0.9757, 0.8889], ["Al", 0.6678, 0.5432, 0.984], ["O", 0.9, 0.4918, 0.3014], ["O", 0.3378, 0.5842, 0.1042], ["O", 0.347, 0.5241, 0.8253], ["O", 0.5693, 0.7602, 0.108], ["O", 0.3623, 0.3169, 0.7277], ["Ga", 0.021, 0.1584, 0.8583], ["Al", 0.9497, 0.7205, 0.4849], ["Al", 0.6171, 0.2127, 0.4862], ["O", 0.2096, 0.1751, 0.3094], ["Ga", 0.1706, 0.7404, 0.836], ["O", 0.1383, 0.3946, 0.7203], ["Al", 0.0933, 0.345, 0.0336], ["Al", 0.1401, 0.1034, 0.1902], ["Al", 0.5814, 0.3043, 0.7243], ["N", 0.0631, 0.591, 0.1642], ["N", 0.7702, 0.6047, 0.0857], ["N", 0.7681, 0.8181, 0.7307], ["Ga", 0.5756, 0.2832, 0.0143], ["Al", 0.9897, 0.9151, 0.9326], ["O", 0.8575, 0.2492, 0.3185], ["N", 0.3371, 0.1125, 0.7899], ["Ga", 0.4459, 0.6808, 0.0428], ["N", 0.685, 0.1897, 0.1081], ["Ga", 0.4303, 0.8221, 0.7909], ["Ga", 0.5364, 0.9092, 0.0405], ["Ga", 0.8693, 0.1227, 0.4199], ["O", 0.4324, 0.8087, 0.953], ["Al", 0.3997, 0.4446, 0.0641], ["Ga", 0.5977, 0.1053, 0.2257], ["O", 0.5246, 0.2141, 0.6095], ["O", 0.9156, 0.9534, 0.6198], ["Ga", 0.9336, 0.8198, 0.7073], ["Ga", 0.3046, 0.2524, 0.8707], ["O", 0.7981, 0.9841, 0.4186], ["O", 0.0212, 0.119, 0.4759], ["O", 0.2538, 0.033, 0.1306]]}, "structure_after_r2scan": {"lattice_angstrom": [[11.259, -0.178, -0.005], [-0.178, 11.766, -0.034], [-0.005, -0.034, 11.713]], "sites_fractional": [["O", 0.8937, 0.1007, 0.1052], ["Al", 0.3845, 0.0695, 0.1331], ["Al", 0.5769, 0.7526, 0.4211], ["Ga", 0.9172, 0.9552, 0.157], ["N", 0.2323, 0.2402, 0.5471], ["O", 0.9184, 0.4324, 0.7988], ["O", 0.1843, 0.8014, 0.255], ["O", 0.8086, 0.773, 0.5003], ["Ga", 0.4881, 0.0747, 0.8471], ["O", 0.1277, 0.4045, 0.3589], ["Ga", 0.7752, 0.0891, 0.9921], ["O", 0.5732, 0.2158, 0.8541], ["O", 0.1465, 0.259, 0.9198], ["Ga", 0.2202, 0.0005, 0.8074], ["N", 0.2666, 0.8498, 0.7591], ["N", 0.2003, 0.9515, 0.4309], ["O", 0.0941, 0.2459, 0.1555], ["Ga", 0.7321, 0.6684, 0.7233], ["Al", 0.4763, 0.3244, 0.2803], ["O", 0.0387, 0.7601, 0.6017], ["O", 0.6065, 0.8747, 0.519], ["O", 0.34, 0.3699, 0.3269], ["Ga", 0.2472, 0.8988, 0.5878], ["O", 0.835, 0.582, 0.6551], ["O", 0.5123, 0.543, 0.9908], ["Al", 0.296, 0.4416, 0.7104], ["N", 0.9231, 0.3703, 0.0661], ["O", 0.5575, 0.4548, 0.6715], ["Al", 0.0197, 0.0571, 0.6209], ["Ga", 0.7178, 0.735, 0.1638], ["Al", 0.0885, 0.8967, 0.3306], ["Ga", 0.3993, 0.6388, 0.5595], ["O", 0.7347, 0.3193, 0.7128], ["O", 0.4486, 0.1877, 0.2142], ["Ga", 0.8696, 0.3793, 0.4152], ["O", 0.5056, 0.9807, 0.1819], ["Al", 0.1851, 0.1127, 0.4494], ["Ga", 0.9009, 0.5216, 0.1366], ["N", 0.0909, 0.0244, 0.8957], ["Al", 0.1857, 0.5605, 0.0607], ["O", 0.7511, 0.4313, 0.5104], ["O", 0.9563, 0.3756, 0.5561], ["Ga", 0.0933, 0.751, 0.1231], ["Al", 0.2024, 0.3224, 0.2522], ["Ga", 0.5033, 0.5595, 0.7886], ["O", 0.6887, 0.3973, 0.9556], ["O", 0.1078, 0.4783, 0.9541], ["Ga", 0.8506, 0.2488, 0.1563], ["O", 0.232, 0.4054, 0.1163], ["Al", 0.8051, 0.8441, 0.3582], ["O", 0.7814, 0.8854, 0.2078], ["O", 0.4774, 0.6928, 0.7038], ["O", 0.4084, 0.3173, 0.9826], ["Ga", 0.0571, 0.5383, 0.3176], ["O", 0.855, 0.1998, 0.8961], ["Al", 0.8355, 0.4322, 0.6514], ["Ga", 0.2927, 0.8207, 0.3773], ["Ga", 0.843, 0.3561, 0.9194], ["Ga", 0.0795, 0.288, 0.6199], ["Ga", 0.1566, 0.6373, 0.5812], ["O", 0.1814, 0.6993, 0.9899], ["Ga", 0.5993, 0.4795, 0.5049], ["O", 0.7242, 0.0452, 0.7007], ["O", 0.4544, 0.8439, 0.3717], ["O", 0.9631, 0.8063, 0.3536], ["O", 0.0457, 0.6077, 0.4569], ["O", 0.127, 0.6102, 0.7455], ["O", 0.7696, 0.1924, 0.522], ["O", 0.5683, 0.3351, 0.405], ["Al", 0.0672, 0.4849, 0.8105], ["Ga", 0.4989, 0.976, 0.4626], ["O", 0.6555, 0.6029, 0.8436], ["N", 0.283, 0.5118, 0.5696], ["O", 0.5811, 0.0987, 0.3879], ["O", 0.6504, 0.9837, 0.9579], ["Al", 0.3646, 0.1749, 0.6356], ["O", 0.6895, 0.738, 0.321], ["O", 0.5393, 0.9386, 0.7798], ["O", 0.3853, 0.0302, 0.5597], ["O", 0.1624, 0.0205, 0.649], ["N", 0.9908, 0.852, 0.0712], ["N", 0.9795, 0.1829, 0.7023], ["N", 0.2802, 0.7462, 0.5251], ["O", 0.5184, 0.3955, 0.156], ["O", 0.0245, 0.0164, 0.267], ["Ga", 0.7557, 0.9138, 0.5838], ["O", 0.012, 0.7957, 0.8387], ["Ga", 0.2601, 0.3868, 0.4665], ["N", 0.5305, 0.6132, 0.4701], ["Ga", 0.8076, 0.1805, 0.6881], ["Al", 0.7088, 0.9418, 0.8154], ["O", 0.4317, 0.0433, 0.9925], ["O", 0.8493, 0.972, 0.8958], ["Al", 0.67, 0.5439, 0.9845], ["O", 0.8978, 0.4834, 0.3012], ["O", 0.3378, 0.586, 0.106], ["O", 0.3501, 0.5252, 0.8231], ["O", 0.5712, 0.7678, 0.1032], ["O", 0.3819, 0.3184, 0.7331], ["Ga", 0.0203, 0.1563, 0.8588], ["Al", 0.9512, 0.723, 0.4829], ["Al", 0.6184, 0.2147, 0.4836], ["O", 0.2046, 0.1803, 0.3181], ["Ga", 0.1656, 0.7391, 0.8364], ["O", 0.148, 0.3881, 0.7284], ["Al", 0.0962, 0.3436, 0.0373], ["Al", 0.1317, 0.1102, 0.2014], ["Al", 0.5684, 0.3083, 0.7258], ["N", 0.0627, 0.5926, 0.1663], ["N", 0.7716, 0.606, 0.0894], ["N", 0.7622, 0.8192, 0.7291], ["Ga", 0.5766, 0.2864, 0.0158], ["Al", 0.9869, 0.9122, 0.9313], ["O", 0.8605, 0.245, 0.3188], ["N", 0.3388, 0.1156, 0.7858], ["Ga", 0.4485, 0.68, 0.0384], ["N", 0.6844, 0.1923, 0.1077], ["Ga", 0.428, 0.8203, 0.7855], ["Ga", 0.5279, 0.9108, 0.0374], ["Ga", 0.8717, 0.1199, 0.4178], ["O", 0.4317, 0.8021, 0.9453], ["Al", 0.4003, 0.446, 0.0706], ["Ga", 0.5955, 0.1083, 0.2241], ["O", 0.5257, 0.216, 0.6061], ["O", 0.9194, 0.9484, 0.6219], ["Ga", 0.9329, 0.8168, 0.7067], ["Ga", 0.3087, 0.2501, 0.8714], ["O", 0.7993, 0.9814, 0.4216], ["O", 0.0236, 0.1187, 0.4813], ["O", 0.2392, 0.0346, 0.1397]]}, "run_times": ["r²SCAN and HSE06 on the channel's crystal in our DFT code (8 atoms): 26 s on 16 vCPUs (Intel Xeon).", "melt, quench and vibrations of the glass with PET-MAD, 6 runs (130 atoms): 3,123 to 5,122 s each on 4 vCPUs (AMD EPYC).", "r²SCAN relaxation of the glass in our DFT code, 6 runs (130 atoms): 196 to 687 s each on 16 vCPUs (AMD EPYC).", "levels of the glass in our DFT code, once with HSE06 and twice with dielectric-dependent PBE0, 6 runs (130 atoms): 336 to 909 s each on 16 vCPUs (AMD EPYC, Intel Xeon).", "melt and quench of the insulator on the channel with PET-MAD, 10 runs (244 atoms): 573 to 1,745 s each on 16 vCPUs (AMD EPYC, Intel Xeon).", "r²SCAN relaxation of the stack in our DFT code, 10 runs (244 atoms): 119 to 172 s each on 16 vCPUs (AMD EPYC, Intel Xeon)."]}